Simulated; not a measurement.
{"property": "adsorption energy", "adsorbate": "ZrI4", "adsorbate_name": "zirconium tetraiodide", "adsorbate_formula": "I4Zr", "surface": "α-cristobalite SiO₂(101) with 4.9 single silanols per nm²", "series": ["Adsorption of compounds of Zr on α-cristobalite SiO₂(101) with 4.9 single silanols per nm², changing the ligands", "Adsorption of the compounds MI4 on α-cristobalite SiO₂(101) with 4.9 single silanols per nm², changing the central atom M", "Adsorption of ZrI4 on the metals, nitrides and oxides that meet in selective deposition, changing the surface"], "definition": "The energy of the slab with one adsorbate, less those of the relaxed clean slab and the free adsorbate, so that a negative one means binding. It has no zero-point, thermal or spin–orbit term.", "method": "Plane-wave PAW DFT, with a dipole correction and Gaussian smearing of 0.01 eV, extrapolated to none. r²SCAN+rVV10 relaxed the slabs at a cutoff of 570 eV with the Γ point. rev-vdW-DF2, RPBE-D3, HSE06-D3 and ωB97M-V are self-consistent single points on those structures, at 510 eV (570 for ωB97M-V). D3 is the dftd3 library's, with zero damping for RPBE and Becke–Johnson damping for HSE06. The free adsorbate is in a box, at Γ. The DFT code's cutoffs are the middle of a smooth edge, and its single points have its search for lower electronic states. The slab's runs have no spin, and that with the adsorbate was tested for a magnetic state.", "slab": "The slab was cut from the bulk crystal, with two sheets of tetrahedra. Its lowest layers are held at the bulk's places, and their cut bonds are capped with H. Its top was annealed with the learned potential PET-MAD-S 1.6, and r²SCAN+rVV10 then chose among several forms. Its cell has 64 O, 32 Si and 16 H, and one adsorbate on one side, which is 0.61 per nm².", "search": "The learned potential PET-MAD with D3 and another learned potential proposed poses from 208 starts and 48 further moves. DFT took a few steps in 10 trials, and went on to relax 4. The search was for the whole molecule, and didn't look for its reactions, whose products may lie much lower. Starts were put in contact, so a barrier may lie between the gas and a structure here.", "known_errors": "Against 14 measured energies of small molecules on hydroxylated silica, r²SCAN+rVV10 failed our check. It missed them by 0.51 eV on average (95% of their mean), mostly binding too strongly, and changes between like cases by 0.30 eV (326%). The other methods' errors in the energies were 83% in rev-vdW-DF2, 78% in RPBE-D3, 101% in HSE06-D3 and 93% in ωB97M-V. All but one of those cases set a powder against the best site of a small patch of glass, which has deep hollows and strained Si. They leave out additions across a Si–O bond, by a rule made after the first results. On quartz, the one crystal, r²SCAN+rVV10's error was 5%. None of those adsorbates had I or Zr. In 76 adsorptions of molecules on silicon and, less often, its oxide and nitride, mostly weak ones, the mean differences from our values corrected to CCSD(T) were 8% (0.05 eV) for r²SCAN+rVV10, 10% for rev-vdW-DF2, 12% for ωB97M-V, 15% for RPBE-D3 and 17% for HSE06-D3. In 70 random cases, two searches that were at least as thorough as this one differed by over 0.05 eV in five (by up to 1.2 eV, or about 50%), and in a sixth only one of them found a minimum with the molecule whole. So a lower structure is missed in a few per cent or more. In 25 cases, 1.3 to 2 times the area moved the energy by 0.02 eV on average (1%), and 0.19 at most. In 27 cases on nine crystalline faces, a slab half as thick again moved it by 0.01 eV on average (1%) and 0.08 at most, but on rutile TiO₂(110) the thickness moved it by up to 0.3 eV (12%).", "adsorption_energy_eV": {"r²SCAN+rVV10": -1.04, "rev-vdW-DF2": -0.87, "RPBE-D3": -0.84, "HSE06-D3": -1.3, "ωB97M-V": -1.17}, "agreement": "The 5 functionals agree on the sign. They span 0.46 eV, or 44% of r²SCAN+rVV10's value.", "log10_of_the_desorption_rate_per_s": {"about": "Only an estimate, which takes the binding energy for the barrier. Its prefactor of 1e16 per second is assumed, and could be off by two or three powers of ten. Each 0.1 eV of error in the energy is about another, and r²SCAN+rVV10 mostly binds too strongly, so the true rate is probably higher, and may lie outside the range. A reaction may come first.", "150 °C": {"r²SCAN+rVV10": 4, "range_over_the_functionals": [1, 6]}, "300 °C": {"r²SCAN+rVV10": 7, "range_over_the_functionals": [5, 9]}}, "in_r²SCAN+rVV10": {"geometry": {"about": "A bond here is a distance within 0.4 Å of the sum of two covalent radii, or 0.3 Å with H.", "binding": "Its Zr is bonded to 1 O of the surface. It accepts 2 hydrogen bonds.", "bonds_to_the_surface": {"adsorbate Zr (which had bonds to 4 I) to surface O (which had bonds to 1 H and 1 Si)": {"ang": [2.35], "bond_index_ICOBI": [0.27]}}, "hydrogen_bonds_ang": [{"surface O–H···I": 2.8}, {"surface O–H···I": 2.94}], "height_of_its_lowest_I_over_the_outermost_O_ang": 1.44, "its_most_changed_bonds_free_and_adsorbed_ang": {"I–Zr": [[2.685, 2.775], [2.685, 2.739], [2.685, 2.714], [2.685, 2.709]]}, "largest_move_in_the_slab_but_for_H_ang": {"O": 0.28}, "shortest_distance_to_its_periodic_images_ang": 8.57}, "parts_of_the_energy_eV": {"straining_the_slab": 0.19, "straining_the_adsorbate": 0.35, "joining_the_two_in_those_shapes": -1.58}, "rVV10's_term_within_the_whole_eV": -0.45, "bader_charges_e": {"net_on_the_adsorbate's_atoms": 0.05, "at_its_closest_bonds_before_and_after": {"adsorbate Zr (which had bonds to 4 I)": [1.96, 2.06], "surface O (which had bonds to 1 H and 1 Si)": [-1.45, -1.48]}}, "dipole_of_the_free_adsorbate_debye": 0.0, "shift_of_the_vacuum_level_on_adsorption_eV": 0.39, "vibrations": {"about": "Harmonic and unscaled. The slab is fixed but for atoms bonded to the adsorbate (unless 6.5 or more times as heavy as their partner), so some modes are partly the slab's. The zero-point change is with all of it fixed. The adsorbed list has only modes with over 12% of their kinetic energy on the adsorbate, so it may lack the Zr–O stretching against the surface, in which mostly the slab's lighter atom moves. Modes against the surface are rough, and those under 100 cm⁻¹ aren't listed.", "free_per_cm": [260, 259, 259, 161], "adsorbed_per_cm": [243, 238, 234, 149], "change_of_zero_point_energy_on_adsorption_eV": 0.01}, "other_relaxed_structures": [{"binding": "Its Zr is bonded to 2 O of the surface. It accepts 2 hydrogen bonds.", "closest_bonds": ["adsorbate Zr (which had bonds to 4 I) to surface O (which had bonds to 1 H and 1 Si), 2.31 Å", "adsorbate Zr (which had bonds to 4 I) to surface O (which had bonds to 1 H and 1 Si), 2.56 Å"], "energy_from_the_same_zero_eV": -0.9}, {"binding": "No atom of it is within bonding distance of the surface, and it has no ordinary hydrogen bond.", "energy_from_the_same_zero_eV": -0.58}], "structure": {"about": "In Å, from the slab's nearest atom, with z along the outward normal.", "cell_ang": [[12.857, 0.0, 0.0], [-2.052, 12.692, 0.0], [0.0, 0.0, 29.0]], "adsorbate": ["Zr 0.27 0.58 2.26", "I -1.56 -1.49 2.48", "I 2.89 0.02 1.82", "I -0.52 3.08 1.45", "I 0.40 1.09 4.91"], "nearest_atoms_of_the_slab": ["O 0.00 0.00 0.00", "H -3.26 -0.67 0.41", "H -0.14 -0.96 -0.08", "H -3.29 2.83 0.51", "O -1.18 1.59 -1.79", "O 1.43 1.75 -1.37", "O -3.57 -0.16 -0.34", "O -3.96 3.35 0.05", "O 3.49 -3.17 -0.02", "Si 0.17 0.77 -1.47", "O 0.23 -3.21 -0.41", "O -2.32 4.98 -1.33"]}}, "orbital_levels_from_the_vacuum_eV": {"about": "A thin slab's edges differ from a thick crystal's, and may be those of either face. An empty level within 1.2 eV of the vacuum is left out.", "r²SCAN+rVV10": {"clean_slab_over_the_whole_zone": {"highest_filled": -8.31, "lowest_empty": -1.59}, "free_adsorbate": {"highest_filled": -7.12, "lowest_empty": -3.61}, "with_the_adsorbate_on_the_mesh": {"highest_filled": -6.86, "lowest_empty": -3.85, "shares_of_those_on_the_adsorbate": [0.96, 0.94]}}, "HSE06": {"clean_slab_over_the_whole_zone": {"highest_filled": -9.17, "lowest_empty": -1.4}, "free_adsorbate": {"highest_filled": -7.53, "lowest_empty": -3.4}, "with_the_adsorbate_on_the_mesh": {"highest_filled": -7.25, "lowest_empty": -3.59, "shares_of_those_on_the_adsorbate": [0.97, 0.93]}}}, "runs_below": "They are those on the slab with its adsorbate, and any that ran out of memory. The references' had like inputs, and are left out with their warnings. The first steps were stopped after six on purpose, which the DFT code can call a failure.", "run_times": ["relaxations with a learned potential, and not DFT (117 atoms): 34 s on one shared H100.", "search for poses with the learned potential PET-MAD-S 1.6.0 and D3 (117 atoms): 1,961 s on 16 vCPUs (AMD EPYC).", "r²SCAN+rVV10 first steps from several poses in the DFT code, 3 runs (117 atoms): 348 to 370 s each on 8 vCPUs (AMD EPYC, Intel Xeon).", "r²SCAN+rVV10 relaxation, 4 runs (117 atoms): 50 to 186 s each on 8 vCPUs (AMD EPYC).", "r²SCAN+rVV10 forces at displaced structures, for vibrations, in the DFT code (117 atoms): 1,246 s on 8 vCPUs (AMD EPYC).", "r²SCAN+rVV10 single point, 4 runs (117 atoms): 133 to 427 s each on 8 vCPUs (AMD EPYC, Intel Xeon).", "rev-vdW-DF2 and RPBE single points (117 atoms): 53 s on 8 vCPUs (AMD EPYC).", "HSE06 single point (117 atoms): 12 s on one H200.", "ωB97M-V single point (117 atoms): 32 s on one H200."]}